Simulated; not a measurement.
{"formula": "TiZnSn", "space_group": "Cmmm", "property": "electric field gradients and quadrupole couplings", "method": {"name": "r²SCAN", "program": "dft", "known_error": "In our tests on 74 crystals, 83 quadrupole couplings of various elements lay typically 10% from the measured ones, and within 25% four times in five, though small ones can be far off."}, "notes": ["The gradients are for atoms at rest. Vzz is the tensor's principal value of largest size. A coupling is the size of eQVzz/h, for the isotope's tabulated quadrupole moment Q (Stone, IAEA, INDC(NDS)-0833, 2021). A site's number counts its element's sites in the structure's order.", "Spin–orbit coupling is left out, which can move the gradients at and beside Sn. In our tests it moved some heavy elements' by next to nothing, and Bi's in Bi₂Se₃ by over half."], "caution": "Some of these results are doubtful; see the notes after them.", "structure": {"cell": {"a": 4.023, "b": 12.971, "c": 4.043}, "sites": [["Ti", "4i", 0, 0.3488, 0], ["Zn", "2a", 0, 0, 0], ["Zn", "2c", 0.5, 0, 0.5], ["Sn", "4j", 0, 0.1633, 0.5]], "relaxed_in": "r²SCAN", "starting_structure": "a calculated one from the Alexandria database"}, "values": {"sites": {"Ti": {"Vzz_1e21_V_per_m2": 1.71, "asymmetry": 0.95, "isotope": "49Ti", "quadrupole_coupling_size_MHz": 10.2, "highest_NQR_line_MHz": 1.97}, "Zn1": {"Vzz_1e21_V_per_m2": 5.17, "asymmetry": 0.71, "Vzz_axis": "along c", "isotope": "67Zn", "quadrupole_coupling_size_MHz": 15.3, "highest_NQR_line_MHz": 4.24}, "Zn2": {"Vzz_1e21_V_per_m2": 4.88, "asymmetry": 0.9, "Vzz_axis": "along a", "isotope": "67Zn", "quadrupole_coupling_size_MHz": 14.4, "highest_NQR_line_MHz": 3.87}, "Sn": {"Vzz_1e21_V_per_m2": 18.4, "asymmetry": 0.42}}}, "ground_state": {"method": "r²SCAN", "program": "dft", "energy_above_hull_meV_per_atom": 62, "magnetic_order": "none"}, "notes_on_the_results": {"notes": ["At Ti and Sn, a coarser mesh of k-points may change the gradient by up to a quarter, or by 0.04 × 10²¹ V/m² where it is small.", "Where the asymmetry is near 1, Vzz's sign and axis say little."]}, "run_times": {"this_property": ["r²SCAN single point with electric field gradients (6 atoms, 3,900 k-points): 17 s on 16 vCPUs (AMD EPYC).", "r²SCAN single point with electric field gradients (6 atoms, 1,728 k-points): 31 s on 4 vCPUs (AMD EPYC).", "Together these used 6.6 vCPU-minutes."]}}